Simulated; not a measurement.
{"formula": "Cs2Rb2HgSb2", "space_group": "R-3m", "property": "relaxed structure and formation energy", "method": {"name": "r²SCAN+rVV10", "program": "our DFT code"}, "notes": ["A learned potential took the relaxation's first steps, and DFT finished it. No distortion of lower symmetry was looked for, except any that an order of spins or orbitals brings, so the crystal may be unstable against one.", "The values with spin–orbit coupling rest on a further run, with no atom moved. All the others leave it out. In our tests on six compounds, our DFT code and VASP differed by 0.01 eV per atom on average in the coupling's effect on the formation energy.", "The hull is built from a list of measured and predicted phases of these elements, in the same method. Most of those were relaxed by a learned potential and then loosely by DFT, which in a few left the potential's cell as it was.", "Our list of phases has no other structure of this formula, so none was compared.", "Without spin–orbit coupling, a narrow gap in r²SCAN+rVV10 of a compound of Sb, Te, Hg or Tl can be too wide as well as too narrow."], "structure": {"cell": {"a": 6.37, "c": 30.12}, "sites": [["Cs", "6c", 0, 0, 0.3763], ["Rb", "6c", 0, 0, 0.2081], ["Hg", "3a", 0, 0, 0], ["Sb", "6c", 0, 0, 0.0884]], "relaxed_in": "r²SCAN+rVV10", "before_relaxation": {"source": "a calculated one from the Open Quantum Materials Database", "space_group": "R-3m", "cell": {"a": 6.478, "c": 30.546}, "sites": [["Cs", "6c", 0, 0, 0.3807], ["Rb", "6c", 0, 0, 0.208], ["Hg", "3a", 0, 0, 0], ["Sb", "6c", 0, 0, 0.0886]]}}, "values": {"formation_energy_eV_per_atom": -0.567, "energy_above_hull_meV_per_atom": 1, "cohesive_energy_eV_per_atom": 1.93, "band_gap_eV": 1.16, "gap_is_direct": false, "least_direct_gap_eV": 1.29, "density_g_per_cm3": 4.15, "volume_Å3_per_atom": 50.4, "magnetic_order": "none", "formation_energy_with_spin_orbit_eV_per_atom": -0.58, "band_gap_with_spin_orbit_eV": 1.13, "least_direct_gap_with_spin_orbit_eV": 1.14, "dimensions_of_bonding": 3, "is_polar": false, "nearest_neighbours_Å": {"Hg–Sb": 2.66, "Rb–Sb": 3.61, "Cs–Hg": 3.9}, "neighbours": {"Cs": "3 Hg at 3.90 Å, 3 Sb at 3.92 Å, 4 Rb (3 at 4.43 and 1 at 5.07 Å) and 3 Cs at 4.50 Å", "Rb": "4 Sb (1 at 3.61 and 3 at 3.84 Å), 4 Cs (3 at 4.43 and 1 at 5.07 Å) and 3 Rb at 4.45 Å", "Hg": "2 Sb at 2.66 Å (180° apart) and 6 Cs at 3.90 Å", "Sb": "1 Hg at 2.66 Å, 4 Rb (1 at 3.61 and 3 at 3.84 Å) and 3 Cs at 3.92 Å"}, "lowest_mixture_of_other_formulas": [{"formula": "Cs4HgSb2", "space_group": "R-3m", "share_of_atoms": 0.5, "formation_energy_eV_per_atom": -0.593, "structure_is_from": "OQMD"}, {"formula": "Rb4HgSb2", "space_group": "R-3m", "share_of_atoms": 0.5, "formation_energy_eV_per_atom": -0.542, "structure_is_from": "OQMD"}], "energy_above_that_mixture_meV_per_atom": 1}, "notes_on_the_results": {"notes": ["The formation energy is relative to bcc Cs, bcc Rb, solid Hg and rhombohedral Sb.", "No moments survive from a start with parallel spins.", "The band gap is indirect, from the zone-boundary point k = (0, 0.5, 1) to Γ. The least direct gap lies at Γ. Here k is in the reciprocal axes of the conventional cell."], "on_the_method": {"known_error": "On compounds with a large volume per atom in our tests, it missed measured formation enthalpies by 0.06 eV per atom and volumes by 1.7% on average. Its competing phases and elements may have used any of our builds. Put on one zero, their energies agreed within 0.13 meV per atom in nine of ten, but about one magnetic run in fifty ended in another state."}}, "run_times": {"relaxation_and_ground_state": ["The learned potential PET-MAD, first guess at the structure, which DFT may not use (7 atoms): 12 s on 4 vCPUs (AMD EPYC).", "Our DFT code, r²SCAN+rVV10 single point, 2 runs (7 atoms): 5 s (25 k-points) and 12 s (36 k-points, spin-polarised) on 4 vCPUs (Intel Xeon).", "Our DFT code, r²SCAN+rVV10 relaxation (7 atoms, 36 k-points, 6 steps): 20 s on 4 vCPUs (Intel Xeon).", "Our DFT code, r²SCAN+rVV10 relaxation (7 atoms, 108 k-points, 2 steps): 7 s on 16 vCPUs (Intel Xeon).", "Our DFT code, r²SCAN+rVV10 single point with band energies, 2 runs (7 atoms, 36 k-points): 20 s (bands at 20 k-points) and 22 s (bands at 39 k-points) on 4 vCPUs (Intel Xeon).", "Our DFT code, r²SCAN+rVV10+SOC single point with band energies (7 atoms, 25 k-points, bands at 10 k-points): 9 s on 16 vCPUs (Intel Xeon).", "Together these used 10 vCPU-minutes."]}}